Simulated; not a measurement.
{"formula": "BaVSe3", "space_group": "P6_3/mmc", "property": "electric field gradients and quadrupole couplings", "method": {"name": "r²SCAN", "program": "dft", "known_error": "In our tests on 74 crystals, none a known magnet or with a U, 83 quadrupole couplings lay typically 10% from the measured ones, but small ones can be far off, and in four salts with nearly degenerate d orbitals Fe's Mössbauer splittings were mostly 1.6 to 3 times too large."}, "notes": ["The gradients are for atoms at rest. Vzz is the tensor's principal value of largest size. A coupling is the size of eQVzz/h, for the isotope's tabulated quadrupole moment Q (Stone, IAEA, INDC(NDS)-0833, 2021).", "The gradients are those of the magnetic state, whose order, uneven filling of the orbitals or slight distortion can give a site a gradient or an asymmetry that the structure's symmetry forbids. Where it makes a site's atoms differ, the largest is given. An NQR line leaves out the hyperfine field of that order, which would split it.", "The remaining notes are on the crystal's structure and ground state.", "A real form can lie above another if it is made at high pressure or temperature. DFT can also misrank two forms, as r²SCAN puts rutile above anatase, and hcp Co above bcc.", "Without a U, r²SCAN can turn an insulating sulfide or selenide with moments into a metal, as r²SCAN did GaV₄S₈ in our tests, though most such metals had no gap in HSE06 either.", "r²SCAN can give a metal moments that are too large, or that the real one lacks, and can choose the wrong order."], "caution": "Some of these results are doubtful; see the notes after them.", "values": {"sites": {"Ba": {"Vzz_1e21_V_per_m2": 5.39, "asymmetry": 0.0, "isotope": "137Ba", "quadrupole_coupling_size_MHz": 30.7, "highest_NQR_line_MHz": 15.4}, "V": {"Vzz_1e21_V_per_m2": 0.38, "asymmetry": 0.0, "Vzz_axis": "along c", "isotope": "51V", "quadrupole_coupling_size_MHz": 0.474, "highest_NQR_line_MHz": 0.101}, "Se": {"Vzz_1e21_V_per_m2": -5.81, "asymmetry": 0.0}}}, "structure": {"cell": {"a": 6.983, "c": 6.024}, "sites": [["Ba", "2c", "1/3", "2/3", 0.25], ["V", "2a", 0, 0, 0], ["Se", "6h", 0.8333, 0.6666, 0.25]], "relaxed_in": "r²SCAN", "starting_structure": "a measured one from the Crystallography Open Database"}, "ground_state": {"method": "r²SCAN", "program": "dft", "energy_above_hull_meV_per_atom": 21, "magnetic_order": "ferromagnetic"}, "notes_on_the_results": {"notes": ["By Löwdin's projections, V's d orbitals hold 3.73 electrons, and dxy + dx²−y² − (dxz + dyz)/2 − dz² is +0.07, with z along the axis of Vzz. These counts move charge from anions to cations, so they compare only between sites with like neighbours, and to about 0.03 electron. A positive imbalance makes Vzz more positive, but uneven p orbitals, which aren't counted, often outweigh it.", "At Ba and Se, a coarser mesh of k-points may change the gradient by up to a quarter, or by 0.04 × 10²¹ V/m² where it is small.", "The remaining notes are on the crystal's structure and ground state.", "Another structure of this formula, one from the Materials Project in space group Cmc2_1, lies 15 meV per atom below the crystal."]}, "run_times": {"this_property": ["r²SCAN single point with electric field gradients, 2 runs (10 atoms, spin-polarised): 25 s (891 k-points) and 73 s (2,016 k-points) on 16 vCPUs (AMD EPYC).", "r²SCAN single point (10 atoms, 384 k-points, spin-polarised): 62 s on 4 vCPUs (AMD EPYC).", "Together these used 30 vCPU-minutes."]}}